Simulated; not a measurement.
{"formula": "MgCrO(PO4)", "space_group": "C2/c", "property": "magnetic ground state among collinear orders", "method": {"name": "r²SCAN+U (U = 1 eV on Cr)", "program": "dft", "known_error": "On oxides and halides with a U in our tests, it told rightly whether a magnet has a net moment or is an antiferromagnet in 158 of 184, missed measured ordered moments by 0.3 μB on average, and gave an order to 10 of 11 that really have none. Its competing phases and elements may have used any of our builds. Put on one zero, their energies agreed within 0.13 meV per atom in nine of ten, but about one magnetic run in fifty ended in another state."}, "notes": ["The moments are spins alone, and a site's is that within a sphere whose radius is about 0.4 of its atom's shortest bond.", "In our tests on oxides, the gap in r²SCAN with a U missed measured ones by 0.5 eV on average, and was about as often too wide as too narrow."], "caution": "Some of these results are doubtful; see the notes after them.", "values": {"magnetic_order": "antiferromagnetic", "kind_of_order_is_decided_in_this_method": true, "net_moment_μB_per_formula_unit": 0.0, "site_moments_μB": {"Cr": [2.29, -2.29]}, "list_of_orders": [{"order": "the ground state's order (spins opposed in all of the Cr–Cr pairs at 3.48 Å and all at 5.40 Å)", "energy_meV_per_magnetic_atom": -21}, {"order": "spins opposed in all of the Cr–Cr pairs at 3.48 Å and half at 5.40 Å", "energy_meV_per_magnetic_atom": -19.9}, {"order": "spins opposed in all of the Cr–Cr pairs at 3.48 Å and none at 5.40 Å", "energy_meV_per_magnetic_atom": -19.7}, {"order": "spins opposed in half of the Cr–Cr pairs at 3.48 Å and all at 5.40 Å", "energy_meV_per_magnetic_atom": -11.3}, {"order": "parallel spins", "energy_meV_per_magnetic_atom": 0}]}, "structure": {"cell": {"a": 7.168, "b": 8.06, "c": 6.961, "beta": 117.42}, "sites": [["Mg", "4e", 0, 0.3148, 0.25], ["Cr", "4a", 0, 0, 0], ["P", "4e", 0, 0.6454, 0.25], ["O", "4e", 0, 0.0828, 0.25], ["O", "8f", 0.0284, 0.248, 0.5817], ["O", "8f", 0.183, 0.4799, 0.8602]], "relaxed_in": "r²SCAN+U (U = 1 eV on Cr)", "starting_structure": "a calculated one from the Alexandria database"}, "ground_state": {"method": "r²SCAN+U", "program": "dft", "energy_above_hull_meV_per_atom": 104}, "notes_on_the_results": {"notes": ["By their coarse meshes of k-points, the list's energies can be several meV off.", "Spins are opposed in all of the Cr–Cr pairs at 3.48 Å. The spins form alternating (1 0 −1) layers, 3.0 Å apart.", "This is the lowest state found from nine collinear starts. The list's distances and energies, per Cr, are from rougher runs with fewer k-points, on the structure relaxed from parallel spins. With the two compared states relaxed and with the full k-points, this state lies 23 meV per Cr below parallel spins. The list leaves out further states, from −10.4 up."]}}